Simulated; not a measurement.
{"formula": "Y6Pt2Al", "space_group": "Immm", "property": "optical response and colour of a metal", "method": {"name": "r²SCAN", "program": "dft", "known_error": "In our tests on 21 metals, its reflectance near 633 nm missed the measured one by 4 percentage points in the median, but by 19 to 28 in copper, TiN and AuAl₂, and in an earlier test by 38 in VN."}, "notes": ["The spectrum is that of independent particles, without local fields or spin–orbit coupling. The free electrons' damping isn't calculated, but taken as 0.1 eV. The transitions between bands are smeared by 0.1 eV, and their lifetimes, which would smooth peaks and dips, are left out.", "A reflectance is a flat surface's at normal incidence, and the colour is that of its mirror reflection in daylight. They and ε are means over polarisations. The film is free-standing and has that mean ε, and the sunlight is AM1.5G. The sphere is far smaller than the wavelength, and a value for a range is a mean over photon energy.", "The lowest plasmon is taken as the first energy at which ε₁ rises through zero with an ε₂ under 2, or under 5 if that zero is sharp. The strongest peak of energy loss can lie far higher. Over 8 eV ε₁ often grazes zero, so the plasmon can be many eV wide, and another zero could have counted. Its energy hasn't been tested against measurement."], "values": {"unscreened_plasma_energy_of_free_electrons_eV": 1.68, "least_unscreened_plasma_energy_over_polarisations_eV": 1.59, "polarisation_of_plasmon_and_onset": "none, as they are those of the mean ε", "lowest_plasmon_eV": 12.71, "interband_onset_eV": null, "reflectance_percent": {"450 nm": 48, "550 nm": 52, "633 nm": 55, "650 nm": 56}, "permittivity_at_633_nm": {"ε1": -4.0, "ε2": 16}, "interband_ε2": {"0.5 eV": 63, "0.75 eV": 46, "1 eV": 39, "1.25 eV": 33, "1.5 eV": 25, "2 eV": 15, "3 eV": 9.5, "5 eV": 7.4}, "plasmonic_quality_−ε1/ε2_at_633_nm": 0.26, "colour_CIELAB": {"L*": 77, "a*": 0, "b*": 4, "C*": 4}, "sunlight_absorbed_by_an_opaque_piece_percent": 43, "daylight_through_a_10_nm_film_percent": 30, "width_of_hyperbolic_range_eV": 0.0, "absorption_of_a_small_sphere_in_water_um2_per_um3": {"400 to 700 nm": 21, "700 to 1350 nm": 5.4}, "mean_interband_ε2_from_800_to_2500_nm": 39}, "structure": {"cell": {"a": 9.419, "b": 9.682, "c": 10.41}, "sites": [["Y", "8l", 0, 0.3045, 0.2356], ["Y", "8m", 0.1967, 0, 0.1683], ["Y", "8n", 0.2887, 0.3203, 0], ["Pt", "4g", 0, 0.1656, 0], ["Pt", "4i", 0, 0, 0.3647], ["Al", "2b", 0, 0.5, 0.5], ["Al", "2d", 0.5, 0, 0.5]], "relaxed_in": "r²SCAN", "starting_structure": "a calculated one from the Alexandria database"}, "ground_state": {"method": "r²SCAN", "program": "dft", "energy_above_hull_meV_per_atom": 23, "magnetic_order": "none"}, "notes_on_the_results": {"notes": ["The free electrons' plasma energy is 1.68 eV (1.8 along a, 1.7 along b and 1.6 along c). The mean ε₁ first rises through zero at 3.80 eV, but with an ε₂ of 6.4 that is too damped to count as a plasmon. The lowest zero that is sharp, or has little loss, is the plasmon at 12.71 eV.", "Up to 8 eV, the mean ε₂ of the transitions between bands has a local peak of 8.6 at 4.6 eV. It is already over 1 at 0.3 eV, the lowest energy that is looked at, so no onset is given. A clear window, in which it stays under 1 just above the plasmon, is looked for only where the plasmon lies under 5 eV.", "At 633 nm, by axis, ε is −1.7 + 16i along a, −2.5 + 13i along b and −7.9 + 18i along c. Depending on the polarisation, it reflects 52% along a, 50% along b and 62% along c, a contrast of 12 points.", "The absorption of a small sphere of it in water has no strong, clear peak between 0.5 and 5 eV, but rises to 65 μm² per μm³ by 5 eV. The sphere's plasmon needs ε₁ near −3.5 and a small ε₂.", "From 0.33 eV to 1.26 eV, ε₁ is negative for one polarisation and positive for another, and that is the widest of several such stretches. But to count as hyperbolic it has to be larger in size than ε₂ in both, and no such range is 0.05 eV wide. Within that stretch it comes nearest at 0.80 eV, where ε is −7.4 + 39i along a, 7.4 + 44i along b and 10 + 46i along c."]}, "run_times": {"this_property": ["r²SCAN single point with independent-particle optics (18 atoms, 5×5×5 k-mesh, 316 bands, k·p interpolation between the k-points): 3.8 min on 16 vCPUs (Intel Xeon)."]}}